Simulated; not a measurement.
{"formula": "CoAl", "space_group": "Pm-3m", "property": "dilute substitutional solute", "of": {"solute": "Sn"}, "method": {"name": "r²SCAN supercell, relaxed in a fixed cell and corrected for its strain", "program": "dft", "known_error": "In pure non-magnetic metals, plain r²SCAN missed 22 measured heats of solution by 0.13 eV on average and up to 0.5, 32 changes of volume by 0.6 Å³ and up to 3.8, with transition metals' the worst, and 18 bindings with a vacancy by 0.07 eV and up to 0.2, and all three heats at saturation were 0.3 to 0.7 eV too high; no compound was checked; no magnet was checked in this functional."}, "notes": ["One atom of Sn took the place of one of Al or Co in an antiferromagnetic supercell of 64 atoms that repeats every 9.8 Å, and the atoms were relaxed in the fixed cell. Each of two unlike sites was calculated.", "The remaining notes are on the crystal's structure and ground state.", "r²SCAN can give a metal moments that are too large, or that the real one lacks, and can choose the wrong order."], "caution": "Some of these results are doubtful; see the notes after them.", "structure": {"cell": {"a": 2.834}, "sites": [["Co", "1a", 0, 0, 0], ["Al", "1b", 0.5, 0.5, 0.5]], "relaxed_in": "r²SCAN", "starting_structure": "a calculated one from the Materials Project"}, "values": {"replaces": "Al", "heat_of_solution_from_its_element_eV": 1.06, "chemical_potential_of_the_replaced_atom_for_that_heat_from_its_element_eV": -1.07, "heat_of_solution_at_saturation_eV": 1.06, "change_of_volume_Å3_per_solute_atom": 8.3}, "ground_state": {"method": "r²SCAN", "program": "dft", "energy_above_hull_meV_per_atom": 0, "magnetic_order": "antiferromagnetic"}, "notes_on_the_results": {"notes": ["Its heat of solution on Al is 1.06 eV, counted from grey Sn (space group Fd-3m). That is for the growth of the host that favours the solute most, with a chemical potential, counted from the element at 0 K, of −1.07 eV for Al, in equilibrium with elemental Co. The heat would be 3.46 eV on Co, in the growth that favours each. So those differences needn't be site preferences. The Sn prefers the site of Al to that of Co by 3.24 eV where the host is grown poorest in Al, and the site of Al to that of Co by 1.56 eV where it is poorest in Co. None of the compounds of Sn that were calculated would form first in that growth, so the heat at saturation is the same. The higher the heat at saturation, the less dissolves. r²SCAN puts grey tin about 0.1 eV too low beside the metal, which raises a heat that is counted from it.", "With the Sn on Al, relaxing moves the nearest atoms: 8 Co by 0.05 Å outwards; 6 Al by 0.05 Å outwards. The Sn stays on the site, and as nearest neighbours has 8 Co at 2.50 Å and 6 Al at 2.86 to 2.93 Å. By the cell's stress and the host's bulk modulus, each atom of Sn would swell the crystal by 8.3 Å³, or 73% of a mean atom's volume. For the fixed cell's strain, 0.03 eV has been taken off its energy there. For a large misfit, larger cells changed the heats by up to 0.2 eV in our three tests, and may change them by more. The Sn has next to no moment.", "With the Sn on Co, a check fails. It changes the moments of atoms over 5.6 Å away by up to 0.3 μB, so the supercell has left the crystal's magnetic state. That bears only on a much dearer site's figure.", "No site between the atoms was calculated. Each cell was relaxed again after the Sn had been pushed 0.3 Å off its place, so that no symmetry could hold it. That gained no more than 0.02 eV. A lower form may still have been missed. Zero-point motion and the entropy of vibrations are left out.", "The remaining notes are on the crystal's structure and ground state.", "In its magnetic order, a distortion strains the crystal by up to 1.7%, which is averaged out in the structure that is given."]}, "run_times": {"this_property": ["Choice of a supercell: 4 s on 16 vCPUs (AMD EPYC).", "r²SCAN single point, 3 runs (4 atoms, 3,072 k-points, spin-polarised): 14 to 16 s each on 4 vCPUs (AMD EPYC), summing to 46 s.", "r²SCAN single point, 2 runs (64 atoms, 192 k-points, spin-polarised): 2.4 min each on 16 vCPUs (AMD EPYC).", "r²SCAN relaxation in a fixed cell, 6 runs (64 atoms, 3×3×3 k-mesh, spin-polarised): from 57 s (4 steps) to 3.9 min (5 steps) on 16 vCPUs (AMD EPYC), summing to 11 min.", "Together these used 4.2 vCPU-hours.", "Its runs, timed or not, include those on the perfect crystal, but not any shared ones behind its elements' energies and its competing phases."]}}